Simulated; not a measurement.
{"formula": "Au4GaSn", "space_group": "C2/m", "property": "Mössbauer parameters", "of": {"nucleus": "119Sn"}, "method": {"name": "r²SCAN", "program": "dft", "known_error": "In our tests its isomer shifts missed 27 measured ones by 0.12 mm/s on average, and its splittings were typically a quarter off, and too large for tin(II)."}, "notes": ["The parameters are for atoms at rest. Velocities are for the γ ray of 23.87 keV. The splitting has the sign of eQVzz, for the excited level's tabulated quadrupole moment Q of −132 mb (Stone, IAEA, INDC(NDS)-0833, 2021).", "The isomer shift is against CaSnO₃ or SnO₂, from the density at the nucleus by a straight line that is fitted to the measured shifts of 27 sites. How well it ranks similar crystals hasn't been tested.", "Spin–orbit coupling is left out, which can move the gradients at and beside Au and Sn. In our tests it moved some heavy elements' by next to nothing, and Bi's in Bi₂Se₃ by over half."], "values": {"sites": {"Sn": {"isomer_shift_mm_per_s": 2.06, "quadrupole_splitting_mm_per_s": -1.29, "Vzz_1e21_V_per_m2": 14.4, "asymmetry": 0.69, "Vzz_axis": "at 90° to its shortest bond (to Au)"}}}, "structure": {"cell": {"a": 7.656, "b": 4.655, "c": 7.311, "beta": 113.03}, "sites": [["Au", "4i", 0.2993, 0, 0.3435], ["Au", "4i", 0.3021, 0, 0.907], ["Ga", "2a", 0, 0, 0], ["Sn", "2c", 0, 0, 0.5]], "relaxed_in": "r²SCAN", "starting_structure": "a calculated one from the Alexandria database"}, "ground_state": {"method": "r²SCAN", "program": "dft", "energy_above_hull_meV_per_atom": 67, "magnetic_order": "none"}, "notes_on_the_results": {"notes": ["By Löwdin's projections, Sn's valence shell holds 1.64 s and 2.82 p electrons, of which the p orbital along the axis of Vzz holds 0.80 electrons, and the two across it 1.01 each on average. These counts move charge from anions to cations, so they compare only between sites with like neighbours, and to about 0.03 electron. In our tests such counts followed large changes of a gradient, but not always those of about 10%. In a few test crystals an s electron was worth about +3.6 mm/s of shift, and a p electron −0.4."]}, "run_times": {"this_property": ["r²SCAN single point with electric field gradients, 2 runs (6 atoms): 16 s (1,568 k-points) and 38 s (3,240 k-points) on 16 vCPUs (Intel Xeon).", "r²SCAN single point (6 atoms, 756 k-points): 54 s on 4 vCPUs (Intel Xeon).", "Together these used 18 vCPU-minutes."]}}